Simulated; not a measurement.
{"material": "amorphous SiO₂/largely crystalline HfO₂ with an oxide layer of 75% Tb and 25% Mg", "family": "dipole layers between amorphous silica and largely crystalline hafnia", "design": {"dopant": "Tb", "codopant": "Mg", "share": 25}, "added_cations_1e14_per_cm2": {"Mg": 1.81, "Tb": 5.44}, "method": "Learned potentials made this structure. NEP89 quenched the two films, and PET-MAD relaxed them, and then, with every mass set to 25 u, melted the middle of the stack at 5000 K, held it at 3200 K for 4.5 ps, cooled it to 1400 K in 9 ps and then to 100 K, and relaxed it. r²SCAN in our DFT code at 500 eV (PAW, Γ point, dipole correction) then relaxed it for up to 12 steps, towards 0.12 eV/Å. Atoms tagged 0 stayed where the potentials put them, and those tagged 2 moved as one body. The undoped stacks' and crystalline oxides' values were calculated beforehand in our DFT code, with the same PAW files. A threshold shift is the vacuum step of a blank, which is the same stack with a layer of HfO₂, less this stack's. The learned potential is poor for open 4f shells, so it melted Y in place of Tb, and only the DFT relaxation tells the two apart. There Tb is trivalent, with its 4f electrons held in the core, so their levels are left out of the gap.", "check_against_measurements": "This method missed its check: for six elements, differences between mean shifts were 0.32 V off, where 0.25 was allowed and predicting no change gives 0.44. That supports a large change's direction, and not its size. The other quantities are unchecked. No measured shift was compared for Tb.", "limits": "There is no silicon channel, gate metal or fixed charge, and the layer was put at the interface by hand. The potentials have no explicit long-range electrostatics. PET-MAD's energies favour large dipoles more than r²SCAN's do, so it probably exaggerates differences between layers. The slab's free faces can set its gap. The melt's height is fixed by an assumed volume for each oxide, which the added thickness mostly repeats.", "note": "This is one small glass. Its step scatters from glass to glass by 0.6 to 1.2 V, depending on the layer, so only the mean of many is a prediction. A state's shares are as our DFT code divides it among the atoms, and another division would give other shares.", "caution": "Some of these results are doubtful; see the notes after them.", "zero_of_the_shifts": "The blank only adds HfO₂ to HfO₂, which should shift nothing, yet its vacuum step lies 0.26 ± 0.05 V from that of the stack with no layer, for an unknown cause. So the zero of these shifts is unsure by about that much, and those from the blank were mostly more negative than the measured ones.", "threshold_shift_of_all_cells_V": {"mean": -0.389, "standard_error": 0.071, "cells": 128, "mean_from_the_stack_with_no_layer": -0.124}, "r2SCAN": {"vacuum_step_hafnia_less_silica_eV": -0.909, "slab_gap_eV": 4.216, "highest_filled_state_shares": {"O": 0.95, "Si": 0.01, "Hf": 0.02, "Tb": 0.02, "Mg": 0.0}, "lowest_empty_state_shares": {"O": 0.55, "Si": 0.04, "Hf": 0.31, "Tb": 0.07, "Mg": 0.03}, "threshold_shift_V": -1.019, "largest_force_left_eV_per_angstrom": 0.101, "dopants": {"Mg": {"effective_coordination_number": 4.35, "oxygen_bond_angstrom": 2.011, "share_of_its_oxygens_on_Si": 0.22, "share_of_its_oxygens_on_Hf": 0.89}, "Tb": {"effective_coordination_number": 4.97, "oxygen_bond_angstrom": 2.266, "share_of_its_oxygens_on_Si": 0.54, "share_of_its_oxygens_on_Hf": 0.62}}, "Si_O_Si_bridges": 39, "oxygens_on_one_Si": 18, "O_O_bonds": 0}, "structure_from_the_learned_potentials": {"cell_angstrom": [10.5, 10.5, 29.0], "elements": "O O O O Si O O Si Si Si O O Si O O O O Si Si O O O O O Si Si O Si O O O O O Si Si Si O Si Si Si Si O O O O O O Si O O O O O O O O O O Si Si Si O O Si O O Si O O O Si O O O O O Hf O O Hf O O O O Hf O O O O O O O Hf O Hf O Hf O O Hf O O Hf Hf Hf Hf O Hf Hf O O Hf O O Hf O O O O O O Hf Hf O Hf O O O O O Hf Hf Hf O O Hf O Hf O O Hf O O O Tb O O Mg O O O Tb O O O Tb O O O Tb Tb Mg Tb", "tags": "1011010000011000100100010110010101111111100011011001010111101110100100012111122221221221111122111222111211122112121221212111211212122222122112221111111111111111111", "positions_angstrom": [[10.384, 8.097, 9.513], [8.428, 9.501, 7.474], [1.23, 2.525, 9.744], [7.285, 6.315, 11.726], [6.46, 1.243, 5.997], [4.781, 5.77, 14.571], [7.334, 5.438, 5.714], [0.918, 10.482, 6.511], [5.293, 10.36, 8.242], [8.407, 6.592, 6.172], [3.147, 2.494, 6.08], [4.377, 0.877, 14.083], [8.368, 7.179, 10.862], [2.041, 4.934, 6.05], [6.105, 4.55, 7.964], [6.341, 0.931, 7.59], [5.081, 0.112, 9.816], [0.314, 2.493, 8.324], [7.405, 8.448, 8.169], [8.081, 8.623, 14.402], [0.814, 1.424, 7.234], [8.409, 8.034, 5.342], [5.873, 8.886, 7.78], [1.789, 6.497, 10.585], [0.693, 5.272, 6.918], [9.373, 8.007, 13.586], [5.517, 1.638, 11.954], [3.574, 0.929, 6.125], [9.287, 2.164, 8.717], [5.357, 2.78, 9.728], [3.861, 0.274, 7.601], [1.431, 4.362, 15.138], [2.281, 0.068, 5.613], [0.61, 9.546, 9.388], [4.238, 1.955, 12.884], [5.405, 4.271, 14.522], [6.9, 4.164, 13.927], [0.469, 6.616, 9.588], [8.936, 1.392, 10.099], [4.802, 0.761, 18.11], [4.319, 9.75, 14.089], [7.872, 6.982, 7.664], [10.147, 10.115, 5.563], [5.003, 0.852, 5.327], [9.084, 8.132, 11.969], [1.818, 9.501, 10.454], [0.218, 3.897, 7.583], [5.889, 1.394, 10.408], [4.334, 3.392, 13.627], [9.927, 5.966, 6.147], [1.153, 6.205, 8.146], [4.561, 5.446, 9.949], [7.592, 0.254, 5.337], [9.568, 6.012, 10.332], [3.555, 4.084, 8.091], [7.389, 0.895, 10.117], [3.711, 6.607, 12.123], [8.399, 0.86, 15.824], [1.779, 2.925, 11.253], [6.264, 4.364, 6.332], [3.246, 5.677, 10.901], [9.995, 0.124, 9.957], [2.808, 4.149, 11.072], [4.898, 4.13, 9.004], [8.938, 2.446, 11.296], [6.743, 2.852, 5.882], [3.355, 4.049, 6.465], [2.765, 1.843, 12.126], [0.94, 9.397, 7.715], [4.732, 4.597, 5.777], [8.635, 9.6, 5.864], [7.611, 8.171, 9.784], [4.594, 9.528, 21.858], [8.192, 9.445, 17.679], [0.634, 0.487, 15.941], [2.769, 9.44, 14.426], [7.228, 9.818, 15.929], [7.362, 0.782, 23.617], [2.064, 9.527, 21.651], [0.822, 2.529, 23.24], [7.362, 7.784, 23.629], [9.406, 4.396, 16.368], [7.362, 4.277, 23.623], [4.919, 4.283, 23.666], [7.345, 2.478, 19.608], [4.919, 7.777, 23.668], [4.598, 2.531, 21.852], [8.516, 8.011, 20.004], [0.835, 4.326, 19.725], [8.568, 4.108, 20.045], [5.768, 0.499, 16.808], [0.472, 5.964, 17.787], [6.067, 2.529, 23.246], [9.841, 9.528, 21.86], [9.88, 0.802, 17.476], [0.77, 7.616, 19.708], [2.13, 2.625, 19.478], [4.92, 0.781, 23.668], [7.313, 6.037, 21.668], [6.066, 9.528, 23.249], [8.448, 2.524, 17.898], [3.276, 7.658, 19.917], [1.322, 8.887, 15.796], [0.817, 6.029, 23.242], [2.083, 9.336, 19.38], [9.796, 7.714, 18.363], [3.38, 4.277, 19.892], [3.479, 7.779, 22.137], [6.062, 6.03, 23.249], [6.071, 3.97, 19.226], [0.238, 9.814, 18.49], [8.726, 7.781, 22.151], [9.535, 6.365, 13.924], [7.312, 9.53, 21.664], [9.754, 4.304, 18.401], [4.596, 6.031, 21.849], [10.174, 4.283, 23.67], [8.531, 0.794, 20.009], [2.116, 7.782, 23.615], [5.954, 0.885, 19.322], [9.842, 6.032, 21.856], [1.981, 5.966, 19.318], [7.291, 9.605, 19.582], [2.558, 0.769, 20.034], [3.482, 4.28, 22.134], [0.318, 8.757, 13.729], [3.907, 9.948, 18.346], [2.069, 2.532, 21.651], [10.103, 7.897, 16.315], [2.116, 4.276, 23.608], [4.596, 4.282, 17.925], [3.484, 0.779, 22.134], [8.73, 4.281, 22.149], [10.175, 0.78, 23.669], [9.845, 2.533, 21.856], [0.821, 9.527, 23.241], [4.45, 9.041, 12.622], [8.732, 0.78, 22.146], [2.115, 0.777, 23.605], [2.853, 5.161, 17.519], [0.114, 5.878, 15.628], [2.066, 6.036, 21.656], [10.173, 7.777, 23.673], [7.318, 2.535, 21.662], [0.815, 2.458, 14.422], [5.22, 6.158, 17.914], [3.894, 2.17, 18.129], [2.984, 5.577, 15.532], [8.561, 6.074, 18.265], [2.3, 8.355, 17.465], [9.329, 2.94, 14.172], [6.809, 6.201, 19.462], [0.679, 3.34, 12.339], [5.965, 8.275, 19.229], [5.491, 9.008, 14.932], [5.681, 7.213, 13.084], [0.547, 2.317, 18.188], [1.783, 6.987, 15.12], [5.49, 3.721, 16.075], [2.207, 8.457, 12.301], [8.906, 4.164, 12.491], [4.345, 7.954, 18.211], [7.853, 3.032, 15.732]]}, "structure_after_r2SCAN": {"cell_angstrom": [10.5, 10.5, 29.0], "elements": "O O O O Si O O Si Si Si O O Si O O O O Si Si O O O O O Si Si O Si O O O O O Si Si Si O Si Si Si Si O O O O O O Si O O O O O O O O O O Si Si Si O O Si O O Si O O O Si O O O O O Hf O O Hf O O O O Hf O O O O O O O Hf O Hf O Hf O O Hf O O Hf Hf Hf Hf O Hf Hf O O Hf O O Hf O O O O O O Hf Hf O Hf O O O O O Hf Hf Hf O O Hf O Hf O O Hf O O O Tb O O Mg O O O Tb O O O Tb O O O Tb Tb Mg Tb", "tags": "1011010000011000100100010110010101111111100011011001010111101110100100012111122221221221111122111222111211122112121221212111211212122222122112221111111111111111111", "positions_angstrom": [[10.41, 8.058, 9.494], [8.428, 9.501, 7.474], [1.301, 2.492, 9.668], [7.362, 6.255, 11.623], [6.46, 1.243, 5.997], [5.032, 5.706, 14.421], [7.334, 5.438, 5.714], [0.918, 10.482, 6.511], [5.293, 10.36, 8.242], [8.407, 6.592, 6.172], [3.147, 2.494, 6.08], [4.373, 0.848, 14.011], [8.428, 7.127, 10.767], [2.041, 4.934, 6.05], [6.105, 4.55, 7.964], [6.341, 0.931, 7.59], [5.065, 0.115, 9.806], [0.314, 2.493, 8.324], [7.405, 8.448, 8.169], [8.136, 8.323, 14.218], [0.814, 1.424, 7.234], [8.409, 8.034, 5.342], [5.873, 8.886, 7.78], [1.832, 6.447, 10.576], [0.693, 5.272, 6.918], [9.5, 7.827, 13.439], [5.6, 1.562, 11.929], [3.574, 0.929, 6.125], [9.287, 2.164, 8.717], [5.368, 2.781, 9.735], [3.861, 0.274, 7.601], [1.643, 4.197, 14.877], [2.281, 0.068, 5.613], [0.633, 9.511, 9.375], [4.297, 1.923, 12.804], [5.612, 4.196, 14.311], [7.08, 4.057, 13.689], [0.507, 6.587, 9.586], [8.944, 1.322, 10.057], [5.021, 0.538, 17.821], [4.407, 9.718, 13.944], [7.872, 6.982, 7.664], [10.147, 10.115, 5.563], [5.003, 0.852, 5.327], [9.205, 8.049, 11.846], [1.847, 9.47, 10.42], [0.218, 3.897, 7.583], [5.921, 1.375, 10.368], [4.46, 3.392, 13.452], [9.927, 5.966, 6.147], [1.153, 6.205, 8.146], [4.616, 5.486, 9.898], [7.592, 0.254, 5.337], [9.607, 5.942, 10.248], [3.555, 4.084, 8.091], [7.395, 0.835, 10.036], [3.789, 6.561, 12.096], [8.614, 0.6, 15.521], [1.86, 2.918, 11.15], [6.264, 4.364, 6.332], [3.311, 5.656, 10.87], [10.004, 0.076, 9.904], [2.928, 4.104, 10.961], [4.898, 4.13, 9.004], [8.957, 2.333, 11.265], [6.743, 2.852, 5.882], [3.355, 4.049, 6.465], [2.806, 1.83, 12.069], [0.94, 9.397, 7.715], [4.732, 4.597, 5.777], [8.635, 9.6, 5.864], [7.633, 8.171, 9.769], [4.853, 9.247, 21.532], [8.435, 9.245, 17.417], [0.799, 0.303, 15.681], [2.892, 9.327, 14.318], [7.422, 9.612, 15.704], [7.622, 0.501, 23.292], [2.324, 9.245, 21.326], [1.082, 2.247, 22.914], [7.621, 7.503, 23.303], [9.654, 4.12, 16.079], [7.621, 3.996, 23.298], [5.178, 4.001, 23.34], [7.568, 2.217, 19.296], [5.178, 7.495, 23.343], [4.857, 2.249, 21.527], [8.724, 7.734, 19.691], [1.091, 4.069, 19.414], [8.811, 3.831, 19.726], [6.045, 0.4, 16.55], [0.697, 5.719, 17.505], [6.327, 2.248, 22.92], [10.1, 9.247, 21.535], [10.055, 0.549, 17.214], [1.004, 7.368, 19.436], [2.373, 2.356, 19.166], [5.18, 0.5, 23.343], [7.573, 5.756, 21.342], [6.325, 9.247, 22.924], [8.674, 2.258, 17.598], [3.54, 7.393, 19.6], [1.462, 8.7, 15.643], [1.076, 5.748, 22.916], [2.345, 9.066, 19.065], [10.021, 7.438, 18.102], [3.628, 4.014, 19.57], [3.739, 7.498, 21.811], [6.321, 5.748, 22.924], [6.313, 3.698, 18.892], [0.541, 9.514, 18.074], [8.986, 7.499, 21.825], [9.715, 6.188, 13.693], [7.571, 9.249, 21.338], [10.011, 4.022, 18.101], [4.856, 5.75, 21.524], [10.434, 4.001, 23.345], [8.784, 0.52, 19.66], [2.375, 7.501, 23.29], [6.147, 0.622, 19.069], [10.102, 5.751, 21.53], [2.225, 5.725, 19.009], [7.492, 9.349, 19.288], [2.817, 0.493, 19.705], [3.742, 3.999, 21.808], [0.402, 8.637, 13.617], [4.138, 9.701, 17.967], [2.328, 2.25, 21.326], [10.256, 7.647, 16.061], [2.375, 3.995, 23.283], [4.81, 4.054, 17.634], [3.744, 0.498, 21.809], [8.99, 4.0, 21.823], [10.435, 0.499, 23.343], [10.104, 2.251, 21.531], [1.08, 9.245, 22.916], [4.53, 9.056, 12.462], [8.992, 0.499, 21.82], [2.375, 0.496, 23.28], [3.088, 4.959, 17.216], [0.313, 5.665, 15.381], [2.326, 5.754, 21.33], [10.433, 7.496, 23.347], [7.577, 2.254, 21.337], [0.958, 2.296, 14.189], [5.48, 5.901, 17.572], [4.101, 1.929, 17.823], [3.171, 5.445, 15.24], [8.796, 5.796, 17.938], [2.553, 8.006, 17.194], [9.46, 2.741, 13.922], [7.054, 5.939, 19.146], [0.745, 3.385, 12.172], [6.196, 8.031, 18.842], [5.606, 8.957, 14.736], [5.826, 7.23, 12.978], [0.762, 2.046, 17.925], [1.936, 6.838, 14.814], [5.701, 3.529, 15.806], [2.293, 8.362, 12.241], [8.993, 4.143, 12.34], [4.574, 7.676, 17.846], [8.008, 2.778, 15.468]]}, "notes_on_the_results": {"known_limit": "Where our DFT code holds a lanthanide's 4f shell in the core, it uses pslibrary's PAW files with an added f projector. That projector was set by agreement with VASP, so a repeat in VASP isn't wholly independent. "}, "run_times": ["melt and quench of 2 cells with the learned potential PET-MAD, 64 runs (163 atoms): 2,876 to 5,284 s each on 4 vCPUs (AMD EPYC, Intel Xeon).", "r²SCAN relaxation in our DFT code, 128 runs (163 atoms): 132 to 1,214 s each on 16 vCPUs (AMD EPYC, Intel Xeon).", "HSE06 single point in our DFT code, 4 runs (163 atoms): 536 to 1,090 s each on 16 vCPUs (AMD EPYC, Intel Xeon)."]}